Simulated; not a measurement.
{"step": "Ga• + HF → Ga–F + H", "site": "a dangling bond on Ga, backed by three N", "place": "0.7 Å into the GaN from interface 1, the Ga face, (0001), of GaN under HfO₂", "stack": "HfO₂ on GaN(0001)", "series": ["a molecule that passivates one dangling bond and frees an H atom (at H165, a dangling bond on Ga, backed by three N) in a stack of HfO₂ on GaN(0001), by the molecule"], "model": "The clean cell has 263 atoms and is 11.5 × 11.5 Å in the plane. It repeats 13 Å of GaN and 10 Å of amorphous HfO₂, with no vacuum. The cell is a periodic stack of 13 Å of GaN(0001), at its own r²SCAN lattice in the plane, and 10 Å of amorphous HfO₂, of about 9.7 g/cm³. The channel's two faces have 14 Ga–O, 12 N–Hf, 3 N–H and 1 Ga–H bonds. The film has just enough oxygen to close every shell. The learned potentials NEP89 and PET-MAD melted the film and cooled it over about 110 ps, with restraints that kept the faces' chosen bonds, the layers and a small dipole, and kept it from crystallising. It was chosen from several such quenches for a clean gap and a weak field in the channel, in r²SCAN. r²SCAN made and undid 12 defects in it, to let it settle, and relaxed its atoms and its period. A real interface has many local structures, and this is only one model.", "method": "Plane-wave PAW DFT in our DFT code, with waves that fade out about a cutoff of 510 eV and end at 561, the one k-point (¼, ¼, ¼) and 0.01 eV of Gaussian smearing. A model of springs sketched routes for this step, with its possible partners and the sides from which they meet. A learned potential followed those, and proposed 3 routes. The meta-GGA r²SCAN took a single point at each one's top, and relaxed the ends of each, with all atoms free in a fixed lattice. It ran a climbing-image nudged elastic band of five inner images on 1 of them. The screened hybrid HSE06 then relaxed that route's ends and band again. The values in the double range-separated hybrid HISS and the long-range corrected hybrid LC-ωPBE are single points on HSE06's structures. The values in r²SCAN+rVV10 and the GGA RPBE are single points on r²SCAN's structures. The periodic images of each stage's fitted dipole are removed by this study's own model of layered dielectrics. Every functional's start, top and end were solved with a search for lower electronic states. This is one step at one site of one model, and another mechanism can be lower. The energies have no vibrations, tunnelling or temperature.", "known_errors": "Against 10 measured activation energies of H₂'s reaction with dangling bonds and of the H's loss, with zero-point terms, HSE06 was 0.35 eV off on average (16% of their size). That missed our marks, but beat predicting no change between like cases. The others' mean misses were: HISS 0.36 eV (17%), r²SCAN 0.39 eV (18%). At the Si and Ge of a channel, its barriers counted from H₂ in the gas were on average 0.33 eV too low (21%), and its energies to free an H atom 0.48 eV too high (18%). Some of the measured barriers count from H₂ dissolved in the oxide, which could move that first error by 0.1 eV (6%) either way. Those are all in Si, SiGe, SiC or SiO₂, and no other material's, passivant's or step's energy was checked. In 162 cases drawn at random, a wider search from another seed found a top over 0.1 eV lower in r²SCAN for 11, by up to 1.05 eV (65% of its barrier). In 124 cases, VASP's r²SCAN barrier on the same structures differed by 0.01 eV on average (0.9%). A site alone was relaxed once from the clean stack's structure, with no search for lower forms. ", "notes": ["In HSE06 and r²SCAN the H that is given off ends bonded to O164, and not as a free atom.", "In HSE06, HISS, r²SCAN, r²SCAN+rVV10 and RPBE the end has an electron in the stack's own bands, or on atoms further from the site. Its energy then may depend on this thin cell, so no barrier or reaction energy uses it.", "In LC-ωPBE the end has spin or a change of bonds elsewhere in the stack. Its energy then depends on this thin cell, so no barrier or reaction energy uses it."], "conventions": "The reaction energy is the end's less the start's. Each is this route's own local minimum, with the reactants or the products side by side, and their lowest form can lie well under it. Atoms keep their numbers in the clean stack, but for added ones and the site's own H, which follow those, and z runs across the layers. Each near atom is given in one periodic image, so a bond may cross the cell's edge. An IAO charge is an atom's charge in our DFT code's intrinsic atomic orbitals.", "bonds_in_HSE06": {"broken": ["Hf172–F264", "F264–H265"], "formed": ["Ga150–F264", "O164–H265", "Hf201–F264"]}, "barrier_eV": {"HSE06": 0.76, "HISS": 0.73, "LC-ωPBE": 0.69, "r²SCAN": 0.72, "r²SCAN+rVV10": 0.75, "RPBE": 0.78}, "eV over the neutral dangling bond alone and HF in the gas": {"start": {"HSE06": 0.0, "HISS": -0.09, "LC-ωPBE": -0.11, "r²SCAN": -0.29, "r²SCAN+rVV10": -0.5, "RPBE": 0.46}, "top": {"HSE06": 0.77, "HISS": 0.64, "LC-ωPBE": 0.58, "r²SCAN": 0.44, "r²SCAN+rVV10": 0.25, "RPBE": 1.24}}, "eV over the neutral passivated site alone and a free H atom": {"start": {"HSE06": -0.17, "HISS": -0.07, "LC-ωPBE": -0.03, "r²SCAN": -0.35, "r²SCAN+rVV10": -0.45, "RPBE": -0.12}, "top": {"HSE06": 0.59, "HISS": 0.65, "LC-ωPBE": 0.65, "r²SCAN": 0.38, "r²SCAN+rVV10": 0.29, "RPBE": 0.66}}, "reaction_energy_between_the_separated_parts_eV": {"HSE06": 0.18, "HISS": -0.01, "LC-ωPBE": -0.08, "r²SCAN": 0.06, "r²SCAN+rVV10": -0.04, "RPBE": 0.58}, "agreement_of_the_functionals": {"spread_of_the_barrier": "0.09 eV, or 12% of HSE06's barrier"}, "paths": {"HSE06": {"distance_along_it_angstrom": [0.0, 0.96, 1.89, 2.92, 4.01, 5.1, 5.87], "uncorrected_energy_eV": [0.0, 0.22, 0.3, 0.77, -0.2, -0.85, -0.88], "lengths_angstrom": {"Ga150–F264": [3.07, 2.97, 2.87, 2.42, 2.16, 1.84, 1.83], "O164–H265": [2.63, 2.85, 2.98, 2.31, 1.04, 0.98, 0.99], "Hf172–F264": [2.32, 3.0, 3.75, 4.15, 4.28, 3.93, 4.04], "Hf201–F264": [3.75, 3.22, 2.44, 2.16, 2.04, 2.88, 2.71], "F264–H265": [0.99, 0.97, 0.99, 1.47, 2.43, 1.9, 2.61]}}, "r²SCAN": {"distance_along_it_angstrom": [0.0, 0.96, 1.98, 2.94, 3.85, 4.98, 5.96], "uncorrected_energy_eV": [0.0, 0.25, 0.34, 0.73, 0.25, -0.74, -0.74], "lengths_angstrom": {"Ga150–F264": [3.06, 2.97, 2.86, 2.43, 2.08, 1.84, 1.85], "O164–H265": [2.65, 2.86, 2.97, 2.37, 1.41, 0.99, 0.99], "Hf172–F264": [2.3, 2.99, 3.78, 4.17, 4.31, 3.8, 4.06], "Hf201–F264": [3.76, 3.29, 2.42, 2.17, 2.12, 3.05, 2.62], "F264–H265": [1.0, 0.98, 1.01, 1.47, 2.24, 1.73, 2.64]}}}, "hydrogen's_vibrations_in_r²SCAN": {"moving_atoms_with_all_others_held": ["H265"], "harmonic_modes_per_cm": {"start": [616, 676, 2443], "top": [175, 397, 1226], "end": [696, 1228, 3089]}, "note": "The top's unstable mode needs atoms that are held here, so it isn't among these, and the top's zero-point term keeps a mode too many.", "zero_point_energy_to_add_eV": {"barrier": {"H": -0.12, "D": -0.085}, "reverse_barrier": {"H": -0.199, "D": -0.141}, "reaction_energy": {"H": 0.079, "D": 0.056}}}, "rates": {"about": "Estimates as (kT/h) exp(−barrier/kT), with any zero-point term above, and with no entropy or tunnelling. They are for atoms that already lie as at that end, so the supply of a reactant isn't in them. A barrier under 0.15 eV has none, nor has a path with no top between its ends, or an end that is held or that lies over a dip. The isotope ratio is from the harmonic partition functions of the modes above. An error of 0.1 eV is a factor of 18 at 125 °C, and of 6 at 400 °C.", "forward at 125 °C": {"log10_per_second": {"HSE06": 4.8, "HISS": 5.2, "LC-ωPBE": 5.7, "r²SCAN": 5.3, "r²SCAN+rVV10": 4.9, "RPBE": 4.6}, "spread_in_decades": 1.1, "rate_over_that_with_D_for_every_moving_H": 2.2}, "forward at 400 °C": {"log10_per_second": {"HSE06": 8.4, "HISS": 8.6, "LC-ωPBE": 8.9, "r²SCAN": 8.7, "r²SCAN+rVV10": 8.4, "RPBE": 8.2}, "spread_in_decades": 0.7, "rate_over_that_with_D_for_every_moving_H": 1.4}}, "electrons_in_HSE06": {"gap of GaN, eV": 3.21, "start": {"iao_charges": {"F264": -0.42, "H265": 0.37, "Ga150": 0.59}, "hirshfeld_spins": {"Ga150": 0.4, "H265": 0.14, "F264": 0.1, "N134": 0.07}, "localised orbitals over the valence edge of GaN": [{"eV": 1.31, "spin": "up", "filling": 1.0, "largest_shares": {"H265": 0.28, "Ga150": 0.25, "N134": 0.08, "N132": 0.08}}, {"eV": 3.46, "spin": "down", "filling": 0.0, "largest_shares": {"Ga150": 0.24, "H265": 0.23, "N132": 0.06, "N134": 0.06}}]}, "top": {"iao_charges": {"F264": -0.48, "H265": 0.15, "Ga150": 0.8}, "hirshfeld_spins": {"H265": 0.31, "F264": 0.21, "Ga150": 0.2, "N134": 0.07}, "localised orbitals over the valence edge of GaN": [{"eV": 0.27, "spin": "up", "filling": 1.0, "largest_shares": {"H265": 0.34, "F264": 0.16, "O164": 0.1, "N134": 0.09}}, {"eV": 2.97, "spin": "down", "filling": 0.0, "largest_shares": {"H265": 0.36, "F264": 0.16, "Ga150": 0.13, "N134": 0.07}}]}, "end": {"iao_charges": {"F264": -0.55, "H265": 0.37, "Ga150": 0.99}, "hirshfeld_spins": {"Hf204": 0.27, "Ga138": 0.12, "Ga149": 0.1, "N133": 0.06}}}, "ends_in_HSE06": {"start": [{"atom": "F264", "bonds_angstrom": {"H265": 0.986, "Hf172": 2.323}, "bond_angles_degrees": [123.3]}, {"atom": "H265", "bonds_angstrom": {"F264": 0.986}}, {"atom": "Ga150", "bonds_angstrom": {"N132": 1.949, "N135": 1.958, "N134": 1.96}, "bond_angles_degrees": [109.8, 111.1, 111.2]}], "end": [{"atom": "F264", "bonds_angstrom": {"Ga150": 1.833, "Hf201": 2.706}, "bond_angles_degrees": [134.9]}, {"atom": "H265", "bonds_angstrom": {"O164": 0.986}}, {"atom": "Ga150", "bonds_angstrom": {"F264": 1.833, "N135": 1.932, "N134": 1.933, "N132": 1.936}, "bond_angles_degrees": [102.3, 103.1, 108.9, 110.3, 113.5, 118.6]}]}, "near_atoms_in_HSE06_angstrom": {"start": {"H265": [0.28, 0.03, 0.41], "F264": [0.6, -0.19, 1.32], "Ga150": [0.04, 0.52, -1.62], "O164": [0.38, -2.59, 0.24], "N134": [1.37, -0.78, -2.22], "N132": [-1.74, 0.05, -2.25], "O161": [-2.39, -1.71, 0.17], "Ga149": [0.86, -2.54, -1.52], "O259": [-2.03, 0.44, 2.2], "Ga146": [-2.17, -1.74, -1.67], "N135": [0.55, 2.32, -2.21], "O154": [3.31, 0.03, 0.17], "Hf172": [0.61, -2.35, 2.18], "O162": [-3.17, 1.3, 0.31], "Hf201": [-1.96, 2.5, 1.84], "Ga139": [3.13, -0.17, -1.7], "O180": [0.86, -0.69, 3.67], "O175": [-0.29, 2.15, 3.09], "O159": [-0.95, 3.46, 0.3], "N131": [-0.86, -3.04, -2.3], "O232": [-1.38, -2.26, 2.76], "Ga144": [-0.84, 3.52, -1.63], "Hf187": [-0.99, 0.27, 3.88], "O241": [2.61, -2.57, 1.86], "O198": [2.49, 1.57, 3.01], "Hf228": [-2.32, -3.51, 1.27], "Ga119": [1.38, -0.75, -4.19], "Ga117": [-1.72, 0.04, -4.21], "Ga120": [0.53, 2.32, -4.19]}, "top, those over 0.1 Å from the start": {"H265": [0.0, 0.0, 0.0], "F264": [-0.3, 1.32, 0.58], "O164": [0.47, -2.25, 0.26], "O259": [-2.1, 0.38, 2.26], "Hf201": [-1.82, 2.38, 1.68], "O180": [0.86, -0.65, 3.43], "O159": [-1.05, 3.65, 0.22]}, "end, those over 0.1 Å from the start": {"H265": [-0.58, -1.71, 0.23], "F264": [-0.22, 0.87, 0.17], "O164": [0.32, -2.11, 0.31], "N134": [1.36, -0.66, -2.21], "Ga149": [0.98, -2.43, -1.53], "Hf172": [0.62, -2.4, 2.38], "Hf201": [-1.89, 2.38, 1.67], "O180": [0.85, -0.66, 3.49], "O159": [-0.97, 3.56, 0.25], "N131": [-0.79, -2.97, -2.25], "O241": [2.56, -2.66, 1.88]}}, "other_routes_in_r²SCAN": ["Its start relaxed to the end's bonds, or most of the way."], "run_times": ["r²SCAN relaxation in our DFT code (263 atoms): 176 s on 16 vCPUs (AMD EPYC).", "r²SCAN single point with a search for lower states in our DFT code, 5 runs (263 to 264 atoms): 182 to 544 s each on 32 vCPUs (AMD EPYC, Intel Xeon).", "sketches of the reaction's routes from a model of springs: 5 s on 2 vCPUs (AMD EPYC).", "searches for saddles and their ends with a learned potential, and not DFT (264 atoms): 114 s on one shared H100.", "r²SCAN single point in our DFT code, 3 runs (264 atoms): 164 to 498 s each on 16 vCPUs (Intel Xeon).", "r²SCAN relaxation of a reaction's end in our DFT code, 9 runs (262 to 264 atoms): 194 to 1,844 s each on 16 vCPUs (AMD EPYC, AMD EPYC 9755, Intel Xeon).", "r²SCAN elastic band in our DFT code (264 atoms): 2,325 s on 32 vCPUs (AMD EPYC).", "r²SCAN single point with a search for lower states in our DFT code (262 atoms): 17 s on one H100.", "HSE06 relaxation in our DFT code (263 atoms): 33 s on one H200.", "HSE06 single point with a search for lower states in our DFT code, 4 runs (262 to 264 atoms): 1,140 to 3,488 s each on 32 vCPUs (AMD EPYC).", "HSE06 relaxation of a reaction's end in our DFT code, 3 runs (263 to 264 atoms): 383 to 1,511 s each on 32 vCPUs (AMD EPYC).", "HSE06 elastic band in our DFT code (264 atoms): 442 s on one H100.", "HSE06 single point with a search for lower states in our DFT code, 2 runs (263 to 264 atoms): 61 to 63 s each on one H100.", "HSE06 relaxation of a reaction's end in our DFT code (262 atoms): 27 s on one H100.", "HISS single point with a search for lower states in our DFT code, 4 runs (263 to 264 atoms): 76 to 126 s each on one H100.", "HISS single point with a search for lower states in our DFT code, 2 runs (262 to 263 atoms): 1,233 to 1,463 s each on 32 vCPUs (AMD EPYC).", "RPBE single point with a search for lower states in our DFT code, 5 runs (262 to 264 atoms): 159 to 534 s each on 32 vCPUs (AMD EPYC, Intel Xeon).", "RPBE single point with a search for lower states in our DFT code (263 atoms): 13 s on one H100.", "r²SCAN+rVV10 single point with a search for lower states in our DFT code, 4 runs (263 to 264 atoms): 111 to 1,132 s each on 32 vCPUs (AMD EPYC, AMD EPYC 9755, Intel Xeon).", "r²SCAN+rVV10 single point with a search for lower states in our DFT code, 2 runs (262 to 263 atoms): 14 to 17 s each on one H100.", "LC-ωPBE single point with a search for lower states in our DFT code, 4 runs (263 to 264 atoms): 109 to 171 s each on one H100.", "LC-ωPBE single point with a search for lower states in our DFT code, 2 runs (262 to 263 atoms): 3,690 to 4,682 s each on 32 vCPUs (AMD EPYC, Intel Xeon).", "r²SCAN displacements of hydrogen in our DFT code, 3 runs (264 atoms): 502 to 1,607 s each on 16 vCPUs (AMD EPYC, Intel Xeon)."]}